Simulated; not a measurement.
{"formula": "Au2RuF8", "space_group": "P-1", "property": "phonon spectrum", "method": {"name": "harmonic phonons by finite displacements in r²SCAN+rVV10", "program": "Our DFT code for the forces and phonopy 4.13 for the interpolation, with our own scripts for the force constants and sums", "known_error": "In our tests of r²SCAN, 11 of 136 crystals with a measured structure had an imaginary mode, and in 7 crystals whose lowest mode was at 20i to 73i cm⁻¹, VASP's lay within 9 cm⁻¹ of it."}, "notes": ["The force constants are from frozen waves at 8 distinct wavevectors, on a superlattice that is at least 10 Å across. The softest waves were calculated again with more k-points.", "The electrons are smeared by 0.15 eV, which weakens any anomaly that comes from the Fermi surface.", "The zone's boundary is listed only where a wave doubles the cell.", "The k-points can move a metal's low modes far: in our tests a denser mesh raised one by half in one metal, and made a large imaginary one real in another.", "The spectrum is that of this magnetic state, and weak moments that the real metal lacks could hide an instability.", "The dispersion's lines are in the reciprocal axes of the conventional cell, and run from Γ up to the wave that doubles the primitive cell. A point with * is interpolated, which is least sure for the lowest branches, and can make a real mode imaginary.", "A negative frequency is an imaginary one.", "Wavevectors q are in the reciprocal axes of the conventional cell.", "The values leave out spin–orbit coupling.", "The remaining notes are on the crystal's structure and ground state.", "Without a U, r²SCAN+rVV10 can turn an insulating oxide or halide with moments into a metal.", "The magnetic orders were compared without spin–orbit coupling, which is strong on Ru, and can change which is lowest.", "r²SCAN+rVV10 can give a metal moments that are too large, or that the real one lacks, and can choose the wrong order."], "caution": "Some of these results are doubtful; see the notes after them.", "values": {"has_imaginary_modes": true, "most_imaginary_frequency_cm-1": -40, "most_imaginary_at": "q = (1/2, 0, 0)", "highest_frequency_cm-1": 678, "optical_frequencies_at_gamma_cm-1": [59, 69, 71, 86, 99, 107, 126, 155, 168, 184, 199, 202, 206, 233, 251, 259, 263, 271, 300, 322, 383, 411, 467, 471, 531, 532, 562, 610, 641, 656], "frequencies_at_zone_boundary_cm-1": {"q = (1/2, 0, 0)": [-40, 34, 40, 46, 64, 70, 80, 85, 104, 107, 135, 157, 165, 199, 200, 208, 215, 228, 256, 266, 272, 274, 295, 381, 419, 440, 474, 536, 539, 557, 593, 659, 678], "q = (1/2, 1/2, 1/2)": [-9, 45, 51, 53, 70, 74, 80, 87, 105, 125, 135, 172, 183, 191, 197, 206, 214, 233, 250, 257, 264, 269, 285, 364, 398, 455, 492, 534, 541, 566, 591, 646, 673], "q = (0, 1/2, 0)": [18, 40, 50, 51, 62, 71, 76, 85, 115, 135, 151, 168, 181, 189, 205, 220, 241, 250, 256, 266, 281, 284, 324, 371, 406, 474, 495, 535, 537, 556, 604, 646, 676], "q = (0, 1/2, 1/2)": [23, 39, 54, 66, 67, 75, 82, 107, 114, 129, 172, 184, 187, 187, 200, 209, 234, 255, 259, 259, 270, 289, 314, 368, 391, 480, 498, 532, 533, 554, 602, 646, 668], "q = (0, 0, 1/2)": [28, 41, 56, 59, 66, 69, 70, 93, 126, 139, 172, 173, 187, 189, 201, 216, 237, 255, 256, 260, 276, 282, 320, 380, 429, 465, 479, 537, 544, 559, 607, 640, 657], "q = (1/2, 0, 1/2)": [30, 45, 46, 53, 67, 69, 93, 98, 101, 130, 132, 176, 183, 191, 196, 206, 238, 245, 249, 263, 264, 274, 286, 383, 420, 459, 471, 541, 542, 555, 593, 657, 677], "q = (1/2, 1/2, 0)": [33, 47, 53, 56, 59, 72, 76, 87, 96, 129, 130, 151, 174, 187, 195, 218, 231, 239, 249, 269, 274, 278, 289, 375, 397, 478, 483, 539, 541, 568, 596, 645, 674]}, "dispersion_cm-1": {"(ζ, 0, 0)": {"ζ = 0": [0, 0, 0, 59, 69, 71, 86, 99, 107, 127, 155, 168, 184, 199, 202, 206, 233, 251, 259, 263, 271, 300, 322, 383, 411, 467, 471, 531, 532, 562, 610, 641, 656], "ζ = 1/4*": [16, 23, 33, 50, 63, 76, 84, 87, 104, 128, 154, 166, 168, 198, 201, 207, 213, 249, 257, 265, 273, 289, 303, 381, 414, 449, 474, 534, 536, 560, 598, 656, 664], "ζ = 1/2": [-40, 34, 40, 46, 64, 70, 80, 85, 104, 107, 135, 157, 165, 199, 200, 208, 215, 228, 256, 266, 272, 274, 295, 381, 419, 440, 474, 536, 539, 557, 593, 659, 678]}, "(0, ζ, 0)": {"ζ = 0": [0, 0, 0, 59, 69, 71, 86, 99, 107, 127, 155, 168, 184, 199, 202, 206, 233, 251, 259, 263, 271, 300, 322, 383, 411, 467, 471, 531, 532, 562, 610, 641, 656], "ζ = 1/4*": [14, 22, 40, 54, 67, 69, 83, 88, 112, 130, 155, 168, 181, 193, 203, 215, 236, 251, 258, 264, 273, 295, 323, 376, 409, 467, 487, 533, 535, 559, 606, 645, 666], "ζ = 1/2": [18, 40, 50, 51, 62, 71, 76, 85, 115, 135, 151, 168, 181, 189, 205, 220, 241, 250, 256, 266, 281, 284, 324, 371, 406, 474, 495, 535, 537, 556, 604, 646, 676]}, "(0, 0, ζ)": {"ζ = 0": [0, 0, 0, 59, 69, 71, 86, 99, 107, 127, 155, 168, 184, 199, 202, 206, 233, 251, 259, 263, 271, 300, 322, 383, 411, 467, 471, 531, 532, 562, 610, 641, 656], "ζ = 1/4*": [17, 25, 37, 60, 65, 70, 84, 94, 116, 134, 163, 177, 180, 192, 202, 213, 235, 253, 257, 262, 271, 293, 321, 382, 420, 465, 476, 533, 538, 561, 608, 641, 656], "ζ = 1/2": [28, 41, 56, 59, 66, 69, 70, 93, 126, 139, 172, 173, 187, 189, 201, 216, 237, 255, 256, 260, 276, 282, 320, 380, 429, 465, 479, 537, 544, 559, 607, 640, 657]}}, "density_of_states": {"bin_width_cm-1": 40, "percent_of_modes": [5, 15, 8, 6, 11, 8, 13, 5, 0, 4, 2, 4, 2, 8, 3, 1, 6], "percent_imaginary": 0.2}, "mean_frequency_cm-1": null, "zero_point_energy_meV_per_atom": null, "vibrational_entropy_J_per_K_mol_atoms": null, "isochoric_heat_capacity_J_per_K_mol_atoms": null}, "structure": {"cell": {"a": 5.43, "b": 6.144, "c": 5.459, "alpha": 98.36, "beta": 67.56, "gamma": 110.95}, "sites": [["Au", "2i", 0.2384, 0.5901, 0.5324], ["Ru", "1a", 0, 0, 0], ["F", "2i", 0.171, 0.9025, 0.6408], ["F", "2i", 0.2913, 0.2862, 0.941], ["F", "2i", 0.2026, 0.8658, 0.1029], ["F", "2i", 0.3446, 0.3051, 0.4172]], "relaxed_in": "r²SCAN+rVV10", "starting_structure": "a calculated one from the Alexandria database"}, "ground_state": {"method": "r²SCAN+rVV10", "program": "our DFT code", "energy_above_hull_meV_per_atom": 47, "magnetic_order": "antiferromagnetic"}, "notes_on_the_results": {"notes": ["There are imaginary modes at 2 of the 8 wavevectors that were calculated. The lowest calculated mode is 40i cm⁻¹ at q = (1/2, 0, 0). It has 71% of its kinetic energy on F and 29% on Au. F moves furthest. So in r²SCAN the crystal would distort at 0 K, but that functional can invent such a mode in a magnetic metal. In our test it gave a stable ferromagnet (hcp Co) a mode of about 250i cm⁻¹ in two codes, where PBEsol has a real one at 266 cm⁻¹.", "The sums over the modes don't count as values, since they need every mode to be real. With every imaginary mode, which is 0.2% of all, taken as a real one of the same size, the sums over the zone give a mean frequency of 271 cm⁻¹, a zero-point energy of 50.4 meV per atom, and at 298 K an entropy of 28.6 and a heat capacity of 20.9 J/(K·mol of atoms). The lowest gap in the spectrum runs from 324 to 363 cm⁻¹.", "It's calculated as a metal, without LO–TO splitting, so if the real crystal has a gap, the top of each band of modes may be too low.", "The forces are those of its calculated antiferromagnetic order at 0 K.", "The remaining notes are on the crystal's structure and ground state.", "The crystal's relaxation moved far from the starting structure.", "Spin–orbit coupling takes the ground state's density of states at the Fermi level from 0.12 to 0.16 per eV per atom."]}, "run_times": {"this_property": ["Our DFT code, r²SCAN+rVV10 single point, 236 runs (spin-polarised): from 95 s (22 atoms, 240 k-points) to 12 min (44 atoms, 280 k-points) on 16 vCPUs (AMD EPYC), summing to 16 h.", "phonopy, phonon spectrum and thermal properties from given force constants (11 atoms): 3 s on 4 vCPUs (AMD EPYC).", "phonopy, phonon density of states from given force constants (11 atoms): 2 s on 4 vCPUs (AMD EPYC).", "phonopy, phonon dispersion from given force constants (11 atoms): 2 s on 4 vCPUs (AMD EPYC).", "Together these used 261 vCPU-hours."]}}